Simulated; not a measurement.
{"formula": "CuGa2Se4", "space_group": "I-42m", "property": "Bader charges", "method": {"name": "r²SCAN, with Bader's analysis of the density", "program": "our DFT code", "known_error": "In our tests on over 100 crystals, our DFT code's and VASP's mean charges of an element differed by 0.01 e in the median, and by about 0.3 e at most, in perchlorates, where our DFT code's match a calculation with all the electrons."}, "notes": ["A Bader charge is not an oxidation state: in a salt it's usually smaller, and in an alloy it also counts how the atoms share the space.", "Our own script averages the atoms' charges, and gives any maximum of the density on a bond between two like atoms of a non-metal or metalloid to those atoms.", "Electrons between the atoms, as in an electride, count as an atom's unless the density has a maximum there."], "values": {"mean_charges_e": {"Cu": 0.48, "Ga": 1.06, "Se": -0.65}, "mean_basin_volumes_Å3": {"Cu": 15.0, "Ga": 14.4, "Se": 29.9}}, "structure": {"cell": {"a": 5.315, "c": 11.577}, "sites": [["Cu", "2a", 0, 0, 0], ["Ga", "4d", 0, 0.5, 0.25], ["Se", "8i", 0.2376, 0.2376, 0.3808]], "relaxed_in": "r²SCAN", "starting_structure": "a calculated one from the Open Quantum Materials Database"}, "ground_state": {"method": "r²SCAN", "program": "our DFT code", "energy_above_hull_meV_per_atom": 35, "magnetic_order": "none"}, "run_times": {"this_property": ["Our DFT code, r²SCAN single point with Bader charges (7 atoms, 600 k-points): 23 s on 4 vCPUs (AMD EPYC)."]}}